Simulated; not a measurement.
{"formula": "MgS", "space_group": "F-43m", "property": "point defect", "of": {"defect": "Li on Mg's site"}, "method": {"name": "r²SCAN supercell at one k-point, searched from several starting structures in PBEsol, corrected for its size, and set against HSE06's band edges", "program": "VASP 6.6.1, with our DFT code for the band edges and the permittivity, and pydefect 0.10.1 for the correction", "known_error": "Twenty-four acceptors' levels were 0.26 eV from measured ones on average, and mostly too deep, and localised holes were up to 0.8 eV too deep; formation energies were 0.5 eV off for Schottky and Frenkel pairs, nearly all in halides, and a like calculation of neutral oxygen vacancies was 0.8 eV off."}, "notes": ["Aligned by the mean electrostatic potential, HSE06's valence-band top lies 0.44 eV below r²SCAN's, and its conduction-band bottom 0.04 eV below r²SCAN's, whose gap is 4.13 eV with the supercell's settings. Unless it is said below, a deep level stays put while those edges move, so its depth changes by that edge's shift.", "This Li has no valence electron left to give once the defect's charge is −1, so at +1 the further holes are on the host's atoms. Only the nearest neighbours are listed, so longer bonds may be left out. HSE06 often makes so wide a gap too narrow, by a few tenths of an eV or, in the widest, by over 2 eV, so levels may lie further from one edge or both than is given, and one just inside the true gap may be missed. The edges' error also passes into the formation energies of charged states, and of those with a shallow or localised carrier.", "The remaining notes are on the crystal's structure and ground state.", "The gap in r²SCAN is typically 20 to 30% too narrow, by our tests."], "caution": "Some of these results are doubtful; see the notes after them.", "values": {"host_band_gap_eV": 4.53, "stable_charges": [1, 0, -1], "transition_levels": [{"charges": "+1/0", "above_valence_band_eV": null, "below_conduction_band_eV": null}, {"charges": "0/-1", "above_valence_band_eV": 1.48, "below_conduction_band_eV": 3.05, "kind": "hole localised at the defect"}], "formation_energy_with_fermi_level_at_valence_band_top_eV": {"+1": 0.93, "0": 1.15, "-1": 2.63}, "formation_energy_with_fermi_level_in_mid_gap_eV": 0.36, "growth_for_these_energies": {"favours_the_defect": "most", "chemical_potentials_from_elements_at_0_K_eV": {"Li": -2.24, "Mg": -3.24}, "in_equilibrium_with": ["solid MgS₂ (structure by analogy)", "solid Li₂S from the Materials Project"]}, "unpaired_electrons": {"+1": 0, "0": 1, "-1": 0}, "capture_of_a_carrier": {"charge_before": 0, "captures": "electron", "zero_phonon_line_eV": 3.05, "relaxation_energy_eV": 0.88, "mean_phonon_energy_meV": 32, "huang_rhys_factor": 27.2, "classical_barrier_to_nonradiative_capture_eV": 1.34, "emission_peak_if_radiative_eV": 2.17, "emission_width_at_300_K_eV": 0.53}}, "structure": {"cell": {"a": 5.663}, "sites": [["Mg", "4a", 0, 0, 0], ["S", "4c", 0.25, 0.25, 0.25]], "relaxed_in": "r²SCAN", "starting_structure": "a calculated one from the Open Quantum Materials Database"}, "ground_state": {"method": "r²SCAN", "program": "our DFT code", "energy_above_hull_meV_per_atom": 31, "magnetic_order": "none"}, "notes_on_the_results": {"notes": ["Charges from +3 to −1 were calculated, in a supercell of 54 atoms whose images lie 12.0 Å apart. There, at one mean-value k-point, away from Γ, VASP relaxed 16 defect structures with PBEsol, and then, with r²SCAN, the best at each charge that the defect held. A relaxation stops, often at its first step in the second functional, once it is predicted to gain under 4 meV more in the first or 8 meV in the second, and that gain is counted. One that runs out of steps may have up to 50 meV left. The size correction (after Kumagai and Oba) uses a static permittivity of 6.2.", "The level (+1/0) isn't settled, since if the localised hole comes out too deep, it comes out too near the valence band. The crossing (+1/−1) doesn't depend on that, and lies 0.85 eV above the valence-band top. At the level (0/−1) the hole is localised on a single S (one with 1 Li and 3 Mg neighbours). Its energy is taken from the orbital that it empties, in the distorted cell with that orbital filled, since r²SCAN would spread it out, and moves with the valence-band top from r²SCAN to HSE06.", "At a charge of −1, it has 4 S at 2.43 to 2.46 Å, where Mg had 4 S at 2.45 Å. At a charge of +1, it has 4 S at 2.33 to 2.46 Å, where Mg had 4 S at 2.45 Å, and lies 0.5 Å off the site, and 2 S atoms have moved 1.0 Å off their sites, and two S have formed a bond of 2.12 Å. At a charge of 0 the defect has the localised hole. 80% of its orbital is on one S. The S's 3 bonds to Mg, of 2.40 Å, lengthen by 0.10 Å, and its bond to Li, of 2.46 Å, lengthens by 0.75 Å. The S moves 0.42 Å relative to those neighbours.", "At a charge of 0 the defect can capture an electron from the conduction-band bottom, which frees 3.05 eV. The atoms then move, by 3.0 amu^½ Å in mass-weighted distance, and give 0.88 eV to phonons, so the emission peaks at 2.17 eV. Of that relaxation, 0.20 eV is the correction for the cell's size, mostly for the ions' polarisation beyond it. The motion and its forces are only those within the cell. By the forces that set off that motion, the phonons' mean energy is 32 meV, and so the Huang–Rhys factor is 27. That makes the band 0.40 eV wide at half its height in the cold, and 0.53 eV at 300 K. The two states' parabolas cross 1.3 eV up, which is the classical barrier to capture without light. Any error in HSE06's gap passes into these energies. Stiff modes rule the phonons' mean energy, so the Huang–Rhys factor is a lower bound. In our tests in GaN, this method's emission peaks were 0.15 to 0.9 eV too low.", "By this method a hole also traps itself in the perfect crystal, by 0.23 eV, so no more than the rest of its depth binds it to the defect.", "These numbers aren't settled, and are only for information. Counted from the valence-band top, the runs put the level (+1/0) at 0.22 eV.", "With the Fermi level less than 1.90 eV below the conduction-band bottom its energy is below zero, so it would form until it had pushed the Fermi level back.", "The remaining notes are on the crystal's structure and ground state.", "The crystal lies 31 meV per atom above another structure of this formula, a measured one (COD 9008672) in space group Fm-3m."]}, "run_times": {"this_property": ["Our DFT code, r²SCAN single point (2 atoms, 6×6×6 k-mesh): 3 s on 4 vCPUs (Intel Xeon Platinum 8488C).", "Our DFT code, HSE06 single point with band energies (2 atoms, 5×5×5 k-mesh, bands at 2 k-points): 6 s on 16 vCPUs (AMD EPYC).", "Our DFT code, r²SCAN single point with band energies (2 atoms, 7×7×7 k-mesh, bands at 4 k-points): 3 s on 4 vCPUs (AMD EPYC 9R45).", "Our DFT code, r²SCAN DFPT Γ-point phonons, permittivity and Born charges with their ground state (2 atoms, 6×6×6 k-mesh, further k-points of its own for the field's response): 6 s on 4 vCPUs (Intel Xeon 6975P-C).", "pydefect, finite-size charge corrections, 20 runs: 2 to 3 s each on 4 vCPUs (AMD EPYC), summing to 41 s.", "Its runs, timed or not, include those on the perfect crystal, and any on an element, but not those behind its hull of competing phases."]}}